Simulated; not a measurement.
{"formula": "Sr5Sn2P6", "space_group": "Pbam", "property": "lattice thermal conductivity", "of": {"temperature_K": 600}, "method": {"name": "the phonons' Boltzmann equation with three-phonon, four-phonon and isotope scattering, and wave-like tunnelling between branches, on forces from r²SCAN+rVV10", "program": "The DFT code, phono3py 4.13 and FourPhonon 1.3, with our own scripts for the force constants", "known_error": "In our test of r²SCAN near 300 K on 44 crystals that are bonded in three dimensions, it lay typically 13% above single crystals' measured values and 50% above polycrystals', and one in ten was off by a factor of 2."}, "notes": ["The crystal is taken as perfectly ordered, and any mixing of its elements on one kind of site, as in a solid solution, would usually lower the conductivity, and greatly if their masses differ widely.", "The conductivity is a mean over directions, for the perfect lattice as it is at 0 K, whether or not that survives to this temperature.", "The force constants were fitted to the forces in 54 randomly displaced supercells, with Born charges found by perturbation theory with r²SCAN.", "The strongest bonds set the cubic forces' share, which says little of a loosely held atom.", "The carriers' medians are weighted by the heat that each mode carries, and that of the free path needn't be the product of the other two. These medians follow whichever modes still carry the heat, so more scattering can raise them.", "Branches are counted from the lowest at each wavevector.", "The phonons' mesh has 195 wavevectors, and a listed mode's share of the heat is that of all its equivalent wavevectors together. The modes nearest Γ also stand for the longer waves that the mesh misses, so their shares, and those of the lowest frequencies, depend on the mesh.", "Tunnelling between branches is in the conductivity, and is left out of the shares of the heat and of the medians.", "An element's sites are numbered in the order in which the structure lists them.", "Wavevectors q are in the reciprocal axes of the conventional cell.", "The values leave out spin–orbit coupling."], "caution": "The crystal's structure or ground state is in some doubt; see the notes after the results.", "values": {"conductivity_W_per_m_K": 1.6, "conductivity_by_axis_W_per_m_K": {"a": 1.2, "b": 1.2, "c": 2.3}, "isotopically_pure_conductivity_W_per_m_K": 1.6, "conductivity_in_100_nm_grains_W_per_m_K": 1.3, "conductivity_by_axis_within_one_100_nm_grain_W_per_m_K": {"a": 0.97, "b": 0.96, "c": 1.9}, "frequency_below_which_heat_is_carried_in_100_nm_grains_cm-1": {"50%": 55, "90%": 122}, "percent_of_heat_by_the_lowest_three_branches_in_100_nm_grains": 44, "lattice_thermal_diffusivity_mm2_per_s": 1.0, "isochoric_heat_capacity_MJ_per_m3_K": 1.52, "heat_carriers": {"median_free_path_nm": 16, "median_speed_km_per_s": 2.4, "median_lifetime_ps": 6.0, "percent_of_heat_capacity_that_carries_half_the_heat": 0.98}, "frequency_below_which_heat_is_carried_cm-1": {"50%": 48, "90%": 113}, "percent_of_heat_by_frequency_cm-1": {"0 to 20": 6, "20 to 40": 34, "40 to 60": 23, "60 to 80": 17, "80 to 100": 7, "100 to 120": 5, "120 to 140": 2, "140 to 160": 1, "over 160": 5}, "percent_of_heat_by_branch": {"1": 13, "2": 23, "3": 15, "4": 7, "5": 9, "6": 2, "7 to 78": 30}, "modes_that_carry_the_most_heat": [{"branch": 3, "at": "q = (0, 0, 1/13)", "equivalent_wavevectors": 2, "frequency_cm-1": 32, "speed_km_per_s": 4.9, "lifetime_ps": 28, "percent_of_heat": 5.2}, {"branch": 5, "at": "q = (1/5, 1/3, 0)", "equivalent_wavevectors": 4, "frequency_cm-1": 47, "speed_km_per_s": 4.6, "lifetime_ps": 11, "percent_of_heat": 3.8}, {"branch": 2, "at": "q = (1/5, 1/3, 1/13)", "equivalent_wavevectors": 8, "frequency_cm-1": 34, "speed_km_per_s": 2.8, "lifetime_ps": 16, "percent_of_heat": 3.3}, {"branch": 2, "at": "q = (1/5, 0, 0)", "equivalent_wavevectors": 2, "frequency_cm-1": 17, "speed_km_per_s": 3.1, "lifetime_ps": 50, "percent_of_heat": 3.0}, {"branch": 2, "at": "q = (0, 1/3, 0)", "equivalent_wavevectors": 2, "frequency_cm-1": 25, "speed_km_per_s": 3.0, "lifetime_ps": 25, "percent_of_heat": 2.5}, {"branch": 4, "at": "q = (0, 1/3, 1/13)", "equivalent_wavevectors": 4, "frequency_cm-1": 45, "speed_km_per_s": 4.1, "lifetime_ps": 7.7, "percent_of_heat": 2.0}, {"branch": 5, "at": "q = (1/5, 1/3, 1/13)", "equivalent_wavevectors": 8, "frequency_cm-1": 52, "speed_km_per_s": 3.4, "lifetime_ps": 6.0, "percent_of_heat": 1.8}, {"branch": 3, "at": "q = (1/5, 0, 1/13)", "equivalent_wavevectors": 4, "frequency_cm-1": 37, "speed_km_per_s": 4.4, "lifetime_ps": 7.3, "percent_of_heat": 1.8}], "heat_capacity_weighted_anharmonic_linewidth_percent_of_frequency": 3.4, "cubic_forces_at_classical_thermal_displacements_percent_of_harmonic": 27, "four_phonon_percent_of_heat_carrying_phonons_scattering": 11, "tunnelling_percent_of_conductivity": 13}, "structure": {"cell": {"a": 12.171, "b": 13.851, "c": 4.128}, "sites": [["Sr", "2a", 0, 0, 0], ["Sr", "4g", 0.119, 0.2399, 0], ["Sr", "4g", 0.1266, 0.5698, 0], ["Sn", "4h", 0.2158, 0.8963, 0.5], ["P", "4g", 0.1349, 0.8069, 0], ["P", "4h", 0.0789, 0.3953, 0.5], ["P", "4h", 0.1711, 0.0748, 0.5]], "relaxed_in": "r²SCAN+rVV10", "starting_structure": "a calculated one from the Materials Project"}, "ground_state": {"method": "r²SCAN+rVV10", "program": "dft", "energy_above_hull_meV_per_atom": 0, "magnetic_order": "none"}, "notes_on_the_results": {"notes": ["The conductivity would be 12% higher without four-phonon scattering, and 2% lower in the relaxation-time approximation.", "Our own correction for the longest sound waves, which phono3py's mesh samples poorly, gives 13% of the conductivity.", "The grains' walls are taken to scatter every phonon. The conductivity in grains includes 0.21 W/(m K) of tunnelling, which was calculated again with the walls' scattering added to the modes' widths. The values by axis within one grain include tunnelling.", "Tunnelling isn't calculated again for the mean values without four-phonon scattering and with one isotope of each element, but is held at 0.21 W/(m K).", "By the fitted force constants, the lowest optical mode at Γ is 47 cm⁻¹, moving the atoms mostly along c, with 55% of its kinetic energy on Sr (30% on Sr3 and 13% on Sr2), 30% on Sn and 15% on P; and the lowest mode of the waves that double the cell, at q = (0, 1/2, 0), is 30 cm⁻¹, moving the atoms mostly along c, with 52% of its kinetic energy on Sr (21% on Sr3 and 20% on Sr2), 28% on Sn and 20% on P. Under 40 cm⁻¹ the fit can be off by tens of cm⁻¹, and can hide a weak instability. A mode can be low because its atoms are heavy, so these shares needn't show which atom is held most loosely.", "A separate calculation of its harmonic spectrum, by frozen waves, found no imaginary mode at its own wavevectors.", "The remaining notes are on the crystal's structure and ground state.", "At its size, the gap in r²SCAN+rVV10 is typically 20 to 40% too narrow, by our tests, and can be under half the real one."]}, "run_times": {"this_property": ["Drawing of randomly displaced supercells: 2 s on 4 vCPUs (AMD EPYC).", "r²SCAN+rVV10 single point, 58 runs: from 18 s (104 atoms, 2 k-points) to 96 s (130 atoms, 2×2×2 k-mesh) on 16 vCPUs (AMD EPYC), summing to 35 min.", "r²SCAN DFPT permittivity and Born charges with their ground state (26 atoms, 81 k-points, 162-point k-mesh for the density and further k-points of its own for the field's response): 4.5 min on 16 vCPUs (AMD EPYC).", "phono3py and FourPhonon, phonon Boltzmann transport with three-phonon scattering and randomly sampled four-phonon processes, after a fit of force constants to given forces (26 atoms, 195 three-phonon q-points): 5.1 min on 16 vCPUs (AMD EPYC).", "Together these used 12 vCPU-hours."]}}